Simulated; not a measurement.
{"formula": "Ca6Bi2P", "space_group": "P2_1/c", "property": "band gap", "method": {"name": "HSE06, without phonons or spin–orbit coupling", "program": "dft", "known_error": "In our tests HSE06 closed several narrow gaps, of up to 0.3 eV, and an optical one of 0.75 eV. A zero can also be false where the real crystal has a lower symmetry."}, "caution": "The crystal's structure or ground state is in some doubt; see the notes after the results.", "values": {"band_gap_eV": 0.0}, "structure": {"cell": {"a": 7.128, "b": 8.184, "c": 12.442, "beta": 124.35}, "sites": [["Ca", "4e", 0.1603, 0.0286, 0.2596], ["Ca", "4e", 0.2235, 0.6977, 0.0454], ["Ca", "4e", 0.378, 0.1796, 0.0555], ["Bi", "4e", 0.2829, 0.0938, 0.7446], ["P", "2a", 0, 0, 0]], "relaxed_in": "r²SCAN+rVV10", "starting_structure": "a calculated one from the Alexandria database"}, "ground_state": {"method": "r²SCAN+rVV10", "program": "dft", "energy_above_hull_meV_per_atom": 93, "band_gap_eV": 0.0, "band_gap_with_spin_orbit_eV": 0.0, "magnetic_order": "ferromagnetic", "kind_of_order_is_decided_in_this_method": false}, "notes_on_the_results": {"notes": ["The bands touch, cross or nearly do, so any gap is under 0.05 eV.", "The band edges aren't followed once the gap has closed, so how far the bands overlap or have crossed is unknown.", "It isn't counted as a half-metal in HSE06: the minority spin has a gap of 0.53 eV, but the Fermi level lies at or beyond its upper edge.", "The remaining notes are on the crystal's structure and ground state.", "The magnetic order is undecided, since a rougher run with opposed spins, which are slight within the atomic spheres, ended near or below parallel spins and wasn't followed up. DFT often gives a metal weak moments that the real one lacks, so this one's may not be real.", "The ground state's bands, in r²SCAN+rVV10, touch or overlap only slightly, and that functional can close a real gap."]}, "run_times": {"this_property": ["HSE06 single point with band energies (18 atoms, 30 k-points, bands at 11 k-points, spin-polarised): 94 s on 32 vCPUs (Intel Xeon)."]}}